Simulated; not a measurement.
{"formula": "W6Mo5Fe", "space_group": "P-1", "property": "Bader charges", "method": {"name": "r²SCAN, with Bader's analysis of the density", "program": "our DFT code", "known_error": "In our tests on over 100 crystals, our DFT code's and VASP's mean charges of an element differed by 0.01 e in the median, and by about 0.3 e at most, in perchlorates, where our DFT code's match a calculation with all the electrons."}, "notes": ["A Bader charge is not an oxidation state: in a salt it's usually smaller, and in an alloy it also counts how the atoms share the space.", "Our own script averages the atoms' charges, and gives any maximum of the density on a bond between two like atoms of a non-metal or metalloid to those atoms.", "Electrons between the atoms, as in an electride, count as an atom's unless the density has a maximum there.", "The values leave out spin–orbit coupling.", "The remaining notes are on the crystal's structure and ground state.", "r²SCAN puts the magnetic metals Cr, Fe and Co too low in energy beside many of their compounds, so one that has been made can seem unstable, most of all where that element is among its competing phases.", "r²SCAN can give a metal moments that are too large, or that the real one lacks, and can choose the wrong order."], "structure": {"cell": {"a": 5.214, "b": 5.449, "c": 6.848, "alpha": 82.47, "beta": 78.04, "gamma": 79.9}, "sites": [["W", "2i", 0.1643, 0.0866, 0.3305], ["W", "2i", 0.166, 0.5832, 0.3321], ["W", "2i", 0.4975, 0.7479, 0.9997], ["Mo", "1a", 0, 0, 0], ["Mo", "2i", 0.3309, 0.169, 0.6691], ["Mo", "2i", 0.333, 0.6671, 0.6672], ["Fe", "1c", 0, 0.5, 0]], "relaxed_in": "r²SCAN", "starting_structure": "a calculated one from the Alexandria database"}, "values": {"mean_charges_e": {"W": -0.09, "Mo": 0.1, "Fe": 0.05}, "mean_basin_volumes_Å3": {"W": 16.5, "Mo": 15.1, "Fe": 12.1}}, "ground_state": {"method": "r²SCAN", "program": "our DFT code", "energy_above_hull_meV_per_atom": 64, "magnetic_order": "antiferromagnetic"}, "run_times": {"this_property": ["Our DFT code, r²SCAN single point with Bader charges (24 atoms, 270 k-points, spin-polarised): 5.9 min on 16 vCPUs (Intel Xeon)."]}}